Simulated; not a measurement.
{"formula": "Sr5Ca2Zn", "space_group": "Pbam", "property": "magnetic ground state among collinear orders", "method": {"name": "r²SCAN", "program": "dft", "known_error": "On metals with no moment on V to Ni or in an f shell in our tests, it told rightly whether a magnet has a net moment or is an antiferromagnet in 4 of 7, gave moments to 7 of 18 that have no magnetic order, and made weak magnets' moments several times too large. Its competing phases and elements may have used any of our builds. Put on one zero, their energies agreed within 0.13 meV per atom in nine of ten, but about one magnetic run in fifty ended in another state."}, "notes": ["The moments are spins alone, and a site's is that within a sphere whose radius is about 0.4 of its atom's shortest bond.", "A label such as Sr1 counts that element's sites, in the structure's order."], "caution": "Some of these results are doubtful; see the notes after them.", "structure": {"cell": {"a": 9.783, "b": 18.616, "c": 4.071}, "sites": [["Sr", "2a", 0, 0, 0], ["Sr", "4g", 0.0072, 0.2253, 0], ["Sr", "4h", 0.1926, 0.3968, 0.5], ["Ca", "4h", 0.1838, 0.6014, 0.5], ["Zn", "2c", 0, 0.5, 0]], "relaxed_in": "r²SCAN", "starting_structure": "a calculated one from the Alexandria database"}, "values": {"magnetic_order": "antiferromagnetic", "kind_of_order_is_decided_in_this_method": true, "net_moment_μB_per_formula_unit": 0.0, "site_moments_μB": {"Sr1": [0.09, -0.09]}}, "ground_state": {"method": "r²SCAN", "program": "dft", "energy_above_hull_meV_per_atom": 56}, "notes_on_the_results": {"notes": ["By their coarse meshes of k-points, the list's energies can be several meV off.", "Spins are parallel out to 9.78 Å, and opposed in all of the Sr1–Sr1 pairs at 10.51 Å and in none at 10.60 Å. The spins form alternating (010) layers, 9.3 Å apart. Only some starts reach its moments, and DFT often gives such a metal moments that the real one lacks, so this one's may not be real.", "This is the lowest state found from seven collinear starts. The list's distances and energies, per magnetic atom, are from rougher runs with fewer k-points, on the structure relaxed from parallel spins. With the two compared states relaxed and with the full k-points, this state lies 30 meV per magnetic atom below the state with weak moments. The atoms that count as magnetic here are 1/5 of the Sr."]}}